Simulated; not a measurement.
{"formula": "Ca2PtAuAl4", "space_group": "Amm2", "property": "optical response and colour of a metal", "method": {"name": "r²SCAN", "program": "dft", "known_error": "In our tests on 21 metals, its reflectance near 633 nm missed the measured one by 4 percentage points in the median, but by 19 to 28 in copper, TiN and AuAl₂, and in an earlier test by 38 in VN."}, "notes": ["The spectrum is that of independent particles, without local fields or spin–orbit coupling. The free electrons' damping isn't calculated, but taken as 0.1 eV. The transitions between bands are smeared by 0.1 eV, and their lifetimes, which would smooth peaks and dips, are left out.", "A reflectance is a flat surface's at normal incidence, and the colour is that of its mirror reflection in daylight. They and ε are means over polarisations. The film is free-standing and has that mean ε, and the sunlight is AM1.5G. The sphere is far smaller than the wavelength, and a value for a range is a mean over photon energy. The dip is the lowest clear local minimum from 390 to 750 nm, and its place is only rough.", "The lowest plasmon is taken as the first energy at which ε₁ rises through zero with an ε₂ under 2, or under 5 if that zero is sharp. The strongest peak of energy loss can lie far higher. Over 8 eV ε₁ often grazes zero, so the plasmon can be many eV wide, and another zero could have counted. Its energy hasn't been tested against measurement."], "structure": {"cell": {"a": 7.212, "b": 4.236, "c": 10.527}, "sites": [["Ca", "2a", 0, 0, 0], ["Ca", "2b", 0.5, 0, 0.1222], ["Pt", "2a", 0, 0, 0.2765], ["Au", "2b", 0.5, 0, 0.8428], ["Al", "4c", 0.1887, 0, 0.7173], ["Al", "4c", 0.3003, 0, 0.4034]], "relaxed_in": "r²SCAN", "starting_structure": "a calculated one from the Open Quantum Materials Database"}, "values": {"unscreened_plasma_energy_of_free_electrons_eV": 4.7, "least_unscreened_plasma_energy_over_polarisations_eV": 4.05, "polarisation_of_plasmon_and_onset": "along b", "lowest_plasmon_eV": 13.79, "interband_onset_eV": null, "reflectance_percent": {"450 nm": 49, "550 nm": 48, "633 nm": 47, "650 nm": 49}, "permittivity_at_633_nm": {"ε1": 0.45, "ε2": 14}, "dip_in_reflectance": {"wavelength_nm": 610, "reflectance_percent": 46}, "interband_ε2": {"0.5 eV": 60, "0.75 eV": 32, "1 eV": 22, "1.25 eV": 18, "1.5 eV": 14, "2 eV": 14, "3 eV": 14, "5 eV": 4.8}, "colour_CIELAB": {"L*": 75, "a*": -1, "b*": -2, "C*": 2}, "sunlight_absorbed_by_an_opaque_piece_percent": 42, "daylight_through_a_10_nm_film_percent": 29, "width_of_hyperbolic_range_eV": 0.0, "absorption_of_a_small_sphere_in_water_um2_per_um3": {"400 to 700 nm": 17, "700 to 1350 nm": 7.4}, "mean_interband_ε2_from_800_to_2500_nm": 27}, "ground_state": {"method": "r²SCAN", "program": "dft", "energy_above_hull_meV_per_atom": 26, "magnetic_order": "none"}, "notes_on_the_results": {"notes": ["The free electrons' plasma energy is 4.70 eV (4.6 along a, 5.3 along b and 4.1 along c). The plasmon is given for light polarised along b, where the crystal conducts best. That polarisation's ε₁ first rises through zero at 1.99 eV, but with an ε₂ of 9.7 that is too damped to count as a plasmon. The lowest zero that is sharp, or has little loss, is the plasmon at 13.79 eV.", "For light polarised along b, the ε₂ of the transitions between bands is already over 1 at 0.3 eV, the lowest energy that is looked at, so no onset is given. A clear window, in which it stays under 1 just above the plasmon, is looked for only where the plasmon lies under 5 eV.", "At 633 nm, by axis, ε is −0.92 + 15i along a, −0.64 + 9.4i along b and 2.9 + 17i along c. Depending on the polarisation, it reflects 50% along a, 43% along b and 49% along c, a contrast of 7 points.", "The absorption of a small sphere of it in water has no strong, clear peak between 0.5 and 5 eV, but rises to 101 μm² per μm³ by 5 eV. The sphere's plasmon needs ε₁ near −3.5 and a small ε₂.", "From 1.35 eV to 2.92 eV, ε₁ is negative for one polarisation and positive for another, and that is the widest of several such stretches. But to count as hyperbolic it has to be larger in size than ε₂ in both, and no such range is 0.05 eV wide. Within that stretch it comes nearest at 1.64 eV, where ε is −3.1 + 14i along a, −8.8 + 12i along b and 7.5 + 14i along c."]}, "run_times": {"this_property": ["r²SCAN single point with independent-particle optics (8 atoms, 360 k-points, 98 bands, k·p interpolation between the k-points): 1.9 min on 4 vCPUs (AMD EPYC)."]}}